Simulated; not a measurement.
{"formula": "AgAu2GeSe4", "space_group": "I222", "property": "orbital make-up of the electronic states", "method": {"name": "r²SCAN+rVV10, with Löwdin's projections of the states", "program": "our DFT code", "known_error": "In our tests on 61 crystals, our DFT code and VASP agreed within 0.05 eV on a centre and 1 point on a share nine times in ten, but another choice of orbitals often changes a share by 10 to 60% of itself, and typically moves a centre by 0.1 eV, or by 0.3 for an early metal's d and 0.7 for a metal's p."}, "notes": ["Our DFT code projects the states on free atoms' orbitals, made orthogonal by Löwdin's method, and our own script averages over energy, so counts and shares are approximate.", "A shell's centre is the mean energy of the middle 80% of its filled states, over all its element's atoms, and its marks are the means around their 10% and 90% points. Its count includes its share of the bonds, so a formally empty shell has one too.", "Energies are from the Fermi level, and states are counted down to −12 eV, or −17 for Ge 4s, Ge 4p and Se 4p. A shell may have gaps between its marks, so its centre is a mean and needn't be a level. Weight in a distant band can pull a mark far out, and the centre too.", "Densities of states are of both spins, and are converged to about 5%, except beside narrow peaks and in dips. Those at the Fermi level are averaged over about 0.1 eV, so beside a steep edge they take in its tail.", "The rest of the states lies in shells that aren't named, such as most elements' outer s, or in no orbital, as between the atoms. Most metals' empty p shells aren't projected on, so their neighbours' counts and shares take in part of that weight.", "These states are calculated without spin–orbit coupling, which would split Au 5d and Se 4p."], "values": {"filled_shells": {"Ag 4d": {"electrons_per_atom": 9.8, "centre_eV": -3.43, "lower_mark_eV": -4.5, "upper_mark_eV": -1.7}, "Au 5d": {"electrons_per_atom": 9.6, "centre_eV": -3.22, "lower_mark_eV": -4.8, "upper_mark_eV": -1.7}, "Ge 4s": {"electrons_per_atom": 1.3, "centre_eV": -9.46, "lower_mark_eV": -14.3, "upper_mark_eV": -5.3}, "Ge 4p": {"electrons_per_atom": 2.3, "centre_eV": null, "lower_mark_eV": null, "upper_mark_eV": -1.9}, "Se 4p": {"electrons_per_atom": 4.5, "centre_eV": -2.79, "lower_mark_eV": -5.7, "upper_mark_eV": -0.4}}, "states_at_the_fermi_level_per_eV_per_atom": 0.69, "mean_states_per_eV_per_atom_in_ranges_from_the_fermi_level": {"−1.5 to 0 eV": 0.72, "−0.3 to 0 eV": 0.78, "0 to 0.3 eV": 0.4, "0 to 1.5 eV": 0.085}, "shares_at_the_fermi_level_percent": {"Se 4p": 64, "Au 5d": 14, "Ag 4d": 11, "Ge 4p": 1, "the rest": 9}, "states_at_the_fermi_level_per_eV_per_atom_of_its_element": {"Ag 4d": 0.62, "Au 5d": 0.39, "Ge 4s": 0.008, "Ge 4p": 0.052, "Se 4p": 0.88}}, "structure": {"cell": {"a": 6.616, "b": 6.344, "c": 9.022}, "sites": [["Ag", "2a", 0, 0, 0], ["Au", "4h", 0.5, 0.2685, 0], ["Ge", "2d", 0, 0.5, 0], ["Se", "8k", 0.2009, 0.2831, 0.8414]], "relaxed_in": "r²SCAN+rVV10", "starting_structure": "a calculated one from the Alexandria database"}, "ground_state": {"method": "r²SCAN+rVV10", "program": "our DFT code", "energy_above_hull_meV_per_atom": 96, "magnetic_order": "none"}, "notes_on_the_results": {"notes": ["Part of Ge 4p lies far down, among the s bands, which pull its lower mark down to −13.2 eV, and can pull its centre too, which comes out at −5.76 eV, so neither is given as a value.", "Within 1.5 eV of the Fermi level the density of states, per eV and atom and averaged over about 0.1 eV, is highest (0.99) at −0.35 eV. It stays above half of that from −1.08 to +0.13 eV. Unaveraged, it is under 0.002, as in a gap or a very light band, from about +0.58 to +1.43 eV."]}, "run_times": {"this_property": ["Our DFT code, r²SCAN+rVV10 single point with density of states (8 atoms, 7×7×7 k-mesh, 13×13×13 k-mesh for the density of states): 46 s on 16 vCPUs (AMD EPYC)."]}}